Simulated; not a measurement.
{"formula": "WAl12", "space_group": "Im-3", "property": "core-level shift in X-ray photoemission", "of": {"line": "Al 2p", "reference": "aluminium, in space group 225"}, "method": {"name": "r²SCAN without spin–orbit coupling, with a core electron lifted to the Fermi level on one atom in a supercell of 52 atoms, and the valence electrons relaxed (ΔSCF). Our own script subtracts the reference crystal's result", "program": "VASP 6.6.1", "known_error": "In our tests on 43 lines of metals it missed the measured shifts by 0.3 eV on average, and Pd's and Pt's in intermetallics were about 0.6 too high."}, "notes": ["A positive shift is a higher binding energy than the reference's. The initial-state part is from the level's depth in the ground state, and the screening part is positive where the hole is screened less well than in the reference. Satellites, vibrations and surfaces are left out.", "The level's depth is from the crystal's own cell, and the screening part from two runs of the supercell with the same settings, with the hole and without. There the hole's atom is a species of its own, and the others may have softer PAW files.", "The reference was calculated at its measured structure."], "values": {"binding_energy_from_the_fermi_level_eV": 72.2, "binding_energy_shift_eV": -0.5, "initial_state_part_eV": -0.55, "screening_part_eV": 0.05, "counted_from": "the Fermi level", "reference_counted_from": "the Fermi level"}, "structure": {"cell": {"a": 7.539}, "sites": [["W", "2a", 0, 0, 0], ["Al", "24g", 0, 0.1869, 0.3075]], "relaxed_in": "r²SCAN", "starting_structure": "a calculated one from the Materials Project"}, "ground_state": {"method": "r²SCAN", "program": "our DFT code", "energy_above_hull_meV_per_atom": 17, "magnetic_order": "none"}, "run_times": {"this_property": ["VASP, r²SCAN ground state with its core levels, 2 runs: 12 s (1 atom, 23×23×23 k-mesh) and 41 s (13 atoms, 8×8×8 k-mesh) on 16 vCPUs (AMD EPYC).", "VASP, r²SCAN ΔSCF core-level binding energy from a ground state and a core-hole run, 2 runs: 77 s (27 atoms, 4×4×4 k-mesh) and 5.0 min (52 atoms, 3×3×3 k-mesh) on 16 vCPUs.", "Together these used 1.9 vCPU-hours.", "Its runs, timed or not, include those on its reference."]}}